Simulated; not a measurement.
{"formula": "CsHgN", "space_group": "C2/m", "property": "Bader charges", "method": {"name": "r²SCAN+rVV10, with Bader's analysis of the density", "program": "our DFT code", "known_error": "In our tests on over 100 crystals, our DFT code's and VASP's mean charges of an element differed by 0.01 e in the median, and by about 0.3 e at most, in perchlorates, where our DFT code's match a calculation with all the electrons."}, "notes": ["A Bader charge is not an oxidation state: in a salt it's usually smaller, and in an alloy it also counts how the atoms share the space.", "Our own script averages the atoms' charges, and gives any maximum of the density on a bond between two like atoms of a non-metal or metalloid to those atoms.", "Electrons between the atoms, as in an electride, count as an atom's unless the density has a maximum there.", "The values leave out spin–orbit coupling."], "caution": "The crystal's structure or ground state is in some doubt; see the notes after the results.", "structure": {"cell": {"a": 8.682, "b": 5.137, "c": 9.138, "beta": 103.75}, "sites": [["Cs", "4i", 0.0739, 0, 0.2893], ["Hg", "4i", 0.331, 0, 1.0001], ["N", "4i", 0.4336, 0, 0.4703]], "relaxed_in": "r²SCAN+rVV10", "starting_structure": "a calculated one from the Alexandria database"}, "values": {"mean_charges_e": {"Cs": 0.73, "Hg": -0.38, "N": -0.36}, "mean_basin_volumes_Å3": {"Cs": 41.0, "Hg": 37.8, "N": 20.1}}, "ground_state": {"method": "r²SCAN+rVV10", "program": "our DFT code", "energy_above_hull_meV_per_atom": 55, "magnetic_order": "ferromagnetic", "kind_of_order_is_decided_in_this_method": false}, "notes_on_the_results": {"notes": ["The remaining notes are on the crystal's structure and ground state.", "The magnetic order is undecided, since a rougher run with opposed spins, which are slight within the atomic spheres, ended near or below parallel spins and wasn't followed up. DFT often gives a metal weak moments that the real one lacks, so this one's may not be real."]}, "run_times": {"this_property": ["Our DFT code, r²SCAN+rVV10 single point with Bader charges (6 atoms, 480 k-points, spin-polarised): 32 s on 16 vCPUs (Intel Xeon)."]}}